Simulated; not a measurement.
{"material": "amorphous Nb₀.₇Si₀.₃O₂.₃₅ on InAlAs₂", "family": "amorphous insulators on silicon, germanium and other cubic channels", "design": {"channel": "InAlAs2", "host": "Nb", "guest": "Si", "share": 0.3, "nitrogen": 0}, "what": "band alignment of amorphous Nb₀.₇Si₀.₃O₂.₃₅ and InAlAs₂(001), as the mean of 10 stacks", "method": "A stack is periodic, with two abrupt interfaces on InAlAs₂(001), and has no native oxide, interlayer or hydrogen. No fixed charge is added. Both of the channel's faces end in Al and In. The insulator has just enough extra anions to take the electrons of the faces' cut bonds. The channel is an unstrained, ordered cell of eight atoms, and not a random alloy. The insulator was melted and quenched between the faces by the learned potential PET-MAD, with every mass set to 25 u, under restraints that keep the channel whole, its back bonds free of anions, the anions apart and the film unpolarised. Then r²SCAN relaxed it for up to about eight steps at one k-point, with the channel's inner planes held, and lined up the two sides by the potentials at their atoms. The insulator's edges are medians over 6 cells of the glass alone, which PET-MAD quenched and r²SCAN relaxed. They are from PBE0 with 1/ε∞ of exact exchange, in one snapshot of PET-MAD's zero-point and 300 K vibrations. The channel's edges are HSE06's at r²SCAN's lattice, with the valence edge raised as spin–orbit coupling raises r²SCAN's. The code is our DFT code, but for the channel's lattice and spin–orbit shift and the glass's ε∞, which are VASP's. VASP is version 6.6.1, in our patched build r9 for the channel, and our patched build r10 for the permittivity. Stacks and cells of the glass are tested by their structures, with limits of our own, and those that fail are left out of the means. A stack fails if no chain of bonds leads through its insulator, if it holds a molecule of N₂, or if it partly crystallised. A cell of the glass fails for either of the last two reasons, and also counts as partly crystallised if neighbouring cations' bond-order vectors q₆ overlap by over 0.5 on average. One with a bond between two anions is also run in r²SCAN on 2×2×2 k-points, and fails unless it has a gap of at least 0.5 eV there. Any that fail several tests are counted under only one. The method's own check against measurements was made without these tests. In 4 of the 6 cells of the glass that count, the conduction edge passes over a different number of empty levels in the snapshot than at rest, so its shift with the vibrations is partly a change of level. PET-MAD gives forces in two ways, as the gradient of its energy and by a quicker direct prediction, which needn't agree with it. The glass alone was quenched with the gradient. The stacks, and the glasses in the method's own check against measurements, were quenched with the direct forces. On average, the middles of the stacks' films are 81% as dense as the glass. The optical permittivity is from r²SCAN in VASP.", "check_against_measurements": {"summary": "This method failed its check, against internal photoemission from one group on 12 channels and photoemission from seven groups on silicon. Between channels, a change in the insulator's conduction edge over the channel's valence edge was 0.68 eV off (root mean square), where 0.5 was allowed and predicting no change gives 0.70. A change of insulator was 0.69 eV off for electrons, against 0.64, and 0.87 for holes, against 0.92. Without silica, both were about twice as far off as predicting no change. Against internal photoemission, the conduction edges of insulators other than silica lay 0.5 eV too low on silicon, on average, and 0.5 eV too high on germanium. Barriers for holes were 0.7 eV too high on average, and Al₂O₃'s and HfO₂'s on silicon 0.9 to 2.3 eV too high. Nine of the alloy channels weren't compared, SiGe among them. The channel's gap, which the barrier for electrons subtracts, is unchecked, as are the density, the permittivity and the bonds.", "properties": {}}, "caveats": ["The potential feels no long-range field, and it sets where the ions near the interface end up, and so the interface's dipole. Melting eight pairs again in r²SCAN moved their mean barriers by up to 0.7 eV, and the standard errors leave that out.", "A stack has a gap if r²SCAN gives it over 0.3 eV at its one k-point. The others are averaged in, and the mean is unsound if they are the majority.", "By our own rule, a cell is partly crystallised if its cations' strongest Bragg peak is over half a perfect crystal's. Glassy ones have 0.15 to 0.4 of it, and some lie between.", "The hybrid's gaps of these glasses can miss those of real films by about 2 eV either way. Silica's is 9.9 eV against a measured 8.9 (Afanas'ev and Stesmans, 2000)."], "percent_of_stacks_with_a_gap": 90.0, "channel_gap_ev": 1.361, "values": {"electron_barrier_ev": 0.431, "hole_barrier_ev": 3.848, "insulator_gap_ev": 5.64, "density_g_cm3": 3.338, "optical_permittivity": 3.371}, "standard_errors_of_sampling": {"electron_barrier_ev": 0.114, "hole_barrier_ev": 0.092, "insulator_gap_ev": 0.085, "density_g_cm3": 0.061, "optical_permittivity": 0.076}, "standard_deviation_between_stacks_ev": 0.286, "with_the_glass_edges_from": {"r2scan": {"electron_barrier_ev": -0.37, "hole_barrier_ev": 2.6}, "hse06": {"electron_barrier_ev": -0.102, "hole_barrier_ev": 3.33}, "dielectric_dependent_pbe0_at_rest": {"electron_barrier_ev": 0.377, "hole_barrier_ev": 3.99}}, "tests_of_the_structures": {"stacks": {"calculated": 10, "passed": 10}, "cells_of_the_glass": {"calculated": 6, "passed": 6}}, "definitions": "The barrier for holes is the channel's valence edge less the insulator's, and that for electrons is the insulator's conduction edge less the channel's. By our own rule, the glass's valence edge passes over one filled level for every 20 anions, which in oxides usually puts it 0.2 to 0.7 eV under the highest, and with nitrogen can put it further. Its conduction edge passes over up to as many empty levels that are spread over fewer than ten atoms.", "run_times": ["r²SCAN and HSE06 on the channel's crystal in our DFT code (8 atoms): 322 s on 16 vCPUs (Intel Xeon).", "melt and quench of the insulator on the channel with PET-MAD, 10 runs (244 atoms): 637 to 1,493 s each on 16 vCPUs (AMD EPYC, Intel Xeon).", "r²SCAN relaxation of the stack in our DFT code, 10 runs (244 atoms): 249 to 1,093 s each on 16 vCPUs (AMD EPYC, Intel Xeon).", "melt, quench and vibrations of the glass with PET-MAD, on its energy's gradient, 6 runs (104 atoms): 2,928 to 3,468 s each on 4 vCPUs (AMD EPYC, Intel Xeon).", "r²SCAN relaxation of the glass in our DFT code, 6 runs (104 atoms): 152 to 930 s each on 16 vCPUs (AMD EPYC, Intel Xeon).", "levels of the glass in our DFT code, once with HSE06 and twice with dielectric-dependent PBE0, 6 runs (104 atoms): 268 to 694 s each on 16 vCPUs (AMD EPYC, Intel Xeon)."]}